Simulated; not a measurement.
{"formula": "AlTaO4", "space_group": "I4_1/a", "property": "band gap under pressure", "method": {"name": "r²SCAN, from cells of slightly less and more volume with the shape and atoms relaxed, at 0 K", "program": "dft", "known_error": "In our tests of r²SCAN on nine mostly stiff crystals without moments, the gap's dE/d ln V was on average 1.0 eV from the measured one and its dE/dP 7 meV per GPa, though a soft crystal's error per GPa can be many times that."}, "notes": ["The slopes leave out spin–orbit coupling, which can change them.", "The remaining notes are on the crystal's structure and ground state.", "In a wide-gap oxide of Ti, V, Nb, Ta, Mo or W, the gap in r²SCAN is typically 0 to 15% below the measured edge of absorption, by our tests."], "caution": "Some of these results are doubtful; see the notes after them.", "values": {"gap_slope_with_pressure_meV_per_GPa": 6.4, "gap_slope_with_log_volume_eV": -1.63, "least_direct_gap_slope_with_log_volume_eV": -0.89, "hydrostatic_bulk_modulus_GPa": 253}, "structure": {"origin_choice": 2, "cell": {"a": 4.763, "c": 10.13}, "sites": [["Al", "4a", 0, 0.25, 0.125], ["Ta", "4b", 0, 0.25, 0.625], ["O", "16f", 0.1849, 0.0276, 0.7959]], "relaxed_in": "r²SCAN", "starting_structure": "a calculated one from the Open Quantum Materials Database"}, "ground_state": {"method": "r²SCAN", "program": "dft", "energy_above_hull_meV_per_atom": 58, "band_gap_eV": 4.14, "band_gap_with_spin_orbit_eV": 4.12, "magnetic_order": "none"}, "notes_on_the_results": {"notes": ["With 2% less and more volume (steps of 0.02 in ln V), and the shape and atoms relaxed, the pressure changes by +5.36 and −4.75 GPa, which is a bulk modulus of 253 GPa. Each 1% of volume changes a by 0.25% and c by 0.50%.", "The r²SCAN gap changes by +33 meV when squeezed and by −33 meV when stretched, so dE/d ln V is −1.63 eV and dE/dP is 6.4 meV per GPa.", "The least direct gap changes by +21 meV when squeezed and by −14 meV when stretched, so its dE/d ln V is −0.89 eV and its dE/dP is 3.5 meV per GPa.", "A slope of under 1 eV in the volume is within the method's error, so even its sign is unsure.", "The remaining notes are on the crystal's structure and ground state.", "The crystal's relaxation began in space group C2/c with 12 atoms in the primitive cell, and ended within 0.03 Å of the higher symmetry of space group I4_1/a.", "The crystal lies 58 meV per atom above another structure of this formula, a measured one (COD 9004254) in space group Pbcn."]}, "run_times": {"this_property": ["r²SCAN relaxation in a fixed cell, 9 runs (12 atoms, 320 k-points): from 5 s (3 steps) to 28 s (5 steps) on 16 vCPUs, summing to 2.0 min.", "r²SCAN single point with band energies, 3 runs (12 atoms, 75 k-points): from 14 s (bands at 36 k-points) to 20 s (bands at 66 k-points) on 4 vCPUs (Intel Xeon), summing to 53 s.", "Together these used 36 vCPU-minutes."]}}